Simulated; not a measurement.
{"material": "amorphous Ge₂₉Si₂₁Te₄₂Se₈", "nominal_atomic_percent": {"Ge": 29.0, "Se": 8.0, "Si": 21.0, "Te": 42.0}, "how_its_cells_were_made": "A learned potential (a NEP) cooled 6 melts of about 100 atoms (starting temperature 1200 K) at 0.7 K/ps, under 0.3 GPa, and another, PET-MAD, annealed them. VASP, in r²SCAN+rVV10 without spin, then relaxed each glass's atoms and volume at 0 K. The melts were cooled under a load, which was chosen to bring six trial glasses near their measured densities. So fast a quench leaves more disorder than a real glass has, and the composition may really crystallise or unmix.", "cell": "Number 4 of 6. One cell's values scatter about the glass's.", "atoms_in_the_cell": {"Ge": 29, "Se": 8, "Si": 21, "Te": 42}, "structure": {"method": "A learned potential's quench, last relaxed in r²SCAN+rVV10 by our DFT code.", "cubic_cell_side_angstrom": 14.614, "positions_angstrom": {"Ge": [[3.89, 8.59, 10.29], [8.27, 7.47, 5.46], [14.38, 5.34, 11.82], [2.52, 13.51, 2.71], [7.9, 11.27, 4.5], [8.45, 6.13, 9.04], [4.73, 1.0, 10.26], [8.9, 6.23, 0.6], [10.08, 8.32, 3.77], [4.31, 1.42, 14.28], [7.2, 3.67, 5.88], [11.42, 7.62, 7.26], [5.07, 10.91, 1.97], [2.13, 2.53, 7.19], [2.91, 10.6, 3.5], [0.79, 10.1, 10.61], [12.35, 8.03, 12.68], [9.11, 3.97, 13.84], [5.25, 3.29, 9.45], [10.59, 3.17, 6.12], [12.12, 10.75, 9.48], [3.57, 13.69, 5.11], [13.91, 1.42, 12.81], [7.38, 9.85, 1.11], [10.93, 6.93, 1.85], [13.59, 13.47, 11.26], [11.83, 10.48, 12.01], [0.13, 12.62, 2.64], [7.69, 3.7, 9.55]], "Se": [[8.46, 9.8, 13.56], [12.32, 8.34, 0.53], [6.41, 4.7, 12.25], [2.76, 8.14, 8.2], [8.79, 0.16, 14.6], [8.47, 11.36, 10.28], [10.81, 12.45, 13.08], [4.77, 7.68, 13.65]], "Si": [[0.57, 1.91, 3.67], [8.29, 0.29, 12.36], [3.73, 9.68, 6.83], [9.59, 2.54, 2.58], [12.43, 5.18, 2.67], [6.53, 6.96, 12.39], [9.51, 13.12, 11.35], [11.81, 3.07, 1.88], [4.1, 4.69, 11.28], [2.54, 1.48, 10.99], [8.58, 7.55, 13.28], [3.18, 2.99, 12.64], [8.22, 2.28, 0.69], [1.17, 2.61, 9.43], [10.03, 11.69, 8.57], [6.72, 9.35, 5.41], [3.42, 6.92, 11.96], [12.03, 0.27, 4.49], [13.15, 1.25, 2.66], [0.44, 4.18, 4.23], [4.48, 2.11, 7.35]], "Te": [[0.53, 10.03, 2.35], [1.13, 0.52, 5.78], [13.08, 8.3, 9.13], [12.79, 4.84, 5.15], [9.61, 10.7, 2.56], [6.31, 5.73, 7.22], [3.62, 12.62, 0.5], [5.19, 2.38, 4.92], [13.01, 12.57, 4.66], [11.76, 3.66, 14.04], [5.79, 14.47, 12.39], [12.4, 1.25, 6.77], [10.92, 5.09, 8.14], [5.91, 3.02, 1.16], [8.72, 4.58, 3.86], [4.35, 8.44, 4.65], [10.23, 6.68, 11.62], [2.49, 1.48, 2.12], [6.98, 7.37, 2.02], [10.75, 14.08, 9.38], [0.89, 3.54, 13.63], [0.28, 5.69, 2.19], [6.46, 8.2, 10.17], [3.32, 11.02, 10.95], [8.37, 1.99, 7.53], [14.28, 12.19, 8.96], [14.25, 11.22, 12.84], [2.1, 4.85, 5.96], [1.44, 14.29, 12.32], [9.17, 8.84, 7.67], [2.09, 11.48, 6.08], [5.93, 10.64, 7.5], [6.23, 12.89, 3.35], [13.45, 2.12, 10.12], [1.57, 5.09, 9.82], [9.56, 0.35, 3.83], [9.31, 2.43, 11.38], [12.39, 8.6, 5.03], [1.17, 7.41, 12.89], [9.16, 12.69, 6.39], [13.4, 14.09, 0.87], [4.74, 14.28, 8.0]]}}, "density": {"method": "The volume that VASP's r²SCAN+rVV10 gave after the learned potential's quench.", "known_error": "It was about 4% under the measured density in 32 chalcogenide glasses and films.", "g_per_cm3": 4.62}, "thermal_conductivity": {"method": "Calculated by the harmonic theory of Allen and Feldman, in r²SCAN+rVV10 without spin, by our plane-wave PAW DFT code. That relaxed the cell's atoms again at its volume, to 0.003 eV/Å, and found its force constants by perturbation theory, at 300 eV and Γ. They were interpolated to 4×4×4 wavevectors. The long-ranged forces of the Born charges are left out in this cell, where the filled and empty levels at that k-point, which may be a defect's, lie within 0.5 eV, and the levels there are smeared by 0.05 eV. A mode's diffusivity sums its couplings to the others by the heat flux, and we gave that sum's delta function a Gaussian's standard deviation of 0.39 meV, which is four spacings of the lower half of the modes. The modes have Bose–Einstein statistics, and the structure is frozen at every temperature. Anharmonicity, the long free paths of sound waves, any electrons' heat and a film's interfaces are left out.", "known_error": "It usually reads low, and it failed its check on changes. For about 35 chalcogenide glasses and films at room temperature, it gave a median of about 0.75 of the measured value, and 0.6 to 1.15 for eight in ten. Most bulk selenides read about 0.7, as did Ge₂Sb₂Te₅, the best-measured film, while one laboratory's films and two Te-rich glasses mostly read high. It followed the changes among bulk Ge–Ga–Se glasses, but among like tellurides it did worse than assuming none. Other temperatures are unchecked, and many such glasses soften or crystallise below 600 K.", "at_300_k_w_per_m_k": 0.133, "along_x_y_and_z_at_300_k_w_per_m_k": [0.139, 0.12, 0.141], "by_temperature_w_per_m_k": {"100 K": 0.122, "150 K": 0.129, "200 K": 0.131, "250 K": 0.133, "300 K": 0.133, "400 K": 0.134, "500 K": 0.135, "600 K": 0.135}}, "run_times": ["r²SCAN+rVV10 relaxation, perturbation theory and Allen–Feldman sums in our DFT code (100 atoms): 874 s on 16 vCPUs (AMD EPYC)."]}